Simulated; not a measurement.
{"formula": "LaY4P5", "space_group": "Immm", "property": "optical response and colour of a metal", "method": {"name": "r²SCAN", "program": "dft", "known_error": "In our tests on 21 metals, its reflectance near 633 nm missed the measured one by 4 percentage points in the median, but by 19 to 28 in copper, TiN and AuAl₂, and in an earlier test by 38 in VN."}, "notes": ["The spectrum is that of independent particles, without local fields or spin–orbit coupling. The free electrons' damping isn't calculated, but taken as 0.1 eV. The transitions between bands are smeared by 0.1 eV, and their lifetimes, which would smooth peaks and dips, are left out.", "A reflectance is a flat surface's at normal incidence, and the colour is that of its mirror reflection in daylight. They and ε are means over polarisations. The film is free-standing and has that mean ε, and the sunlight is AM1.5G. The sphere is far smaller than the wavelength, and a value for a range is a mean over photon energy.", "r²SCAN misplaces the f levels of La, so the transitions from or to them are unreliable."], "caution": "Some of these results are doubtful; see the notes after them.", "structure": {"cell": {"a": 4.07, "b": 5.774, "c": 20.389}, "sites": [["La", "2a", 0, 0, 0], ["Y", "4i", 0, 0, 0.2024], ["Y", "4i", 0, 0, 0.3982], ["P", "2d", 0.5, 0, 0.5], ["P", "4j", 0.5, 0, 0.1055], ["P", "4j", 0.5, 0, 0.3004]], "relaxed_in": "r²SCAN", "starting_structure": "a calculated one from the Alexandria database"}, "values": {"unscreened_plasma_energy_of_free_electrons_eV": null, "polarisation_of_plasmon_and_onset": "none, as they are those of the mean ε", "lowest_plasmon_eV": null, "interband_onset_eV": null, "reflectance_percent": {"450 nm": 34, "550 nm": 33, "633 nm": 36, "650 nm": 36}, "permittivity_at_633_nm": {"ε1": 8.1, "ε2": 9.6}, "interband_ε2": {"0.5 eV": 1.5, "0.75 eV": 5.3, "1 eV": 9.0, "1.25 eV": 9.2, "1.5 eV": 9.7, "2 eV": 9.4, "3 eV": 8.9, "5 eV": 9.1}, "colour_CIELAB": {"L*": 65, "a*": 2, "b*": 0, "C*": 2}, "sunlight_absorbed_by_an_opaque_piece_percent": 64, "daylight_through_a_10_nm_film_percent": 43, "width_of_hyperbolic_range_eV": 0.0, "absorption_of_a_small_sphere_in_water_um2_per_um3": {"400 to 700 nm": 11, "700 to 1350 nm": 4.2}, "mean_interband_ε2_from_800_to_2500_nm": 7.4}, "ground_state": {"method": "r²SCAN", "program": "dft", "energy_above_hull_meV_per_atom": 21, "magnetic_order": "none"}, "notes_on_the_results": {"notes": ["In this method it is a semimetal, whose few free carriers depend on how the Fermi level is smeared. Their plasma energy comes out about 1.3 eV, which is too rough to count as a value, and the plasmon gets none either.", "Up to 8 eV, the mean ε₂ of the transitions between bands has local peaks of 11 at 1.7 eV, 9.5 at 4.6 eV and 8.7 at 6.2 eV. It is already over 1 at 0.3 eV, the lowest energy that is looked at, so no onset is given.", "The absorption of a small sphere of it in water has no strong, clear peak between 0.5 and 5 eV, but rises to 44 μm² per μm³ by 5 eV. The sphere's plasmon needs ε₁ near −3.5 and a small ε₂.", "From 6.27 eV to 6.46 eV, ε₁ is negative for one polarisation and positive for another. But to count as hyperbolic it has to be larger in size than ε₂ in both, and no such range is 0.05 eV wide. Within that stretch it comes nearest at 6.29 eV, where ε is −0.09 + 8.2i along a, −0.42 + 9.6i along b and 0.32 + 7.9i along c."]}, "run_times": {"this_property": ["r²SCAN single point with independent-particle optics (10 atoms, 288 k-points, 144-point k-mesh for the optics, 140 bands, k·p interpolation between the k-points): 95 s on 4 vCPUs (AMD EPYC)."]}}